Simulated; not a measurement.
{"formula": "La11Y5O24", "space_group": "C2", "property": "surface energy and band edges", "of": {"face": "(0 0 1)", "terminations": ["LaO2, with LaYO2 at 0.21 Å, LaO2 at 0.42 Å, LaO2 at 1.91 Å, Y2O2 at 2.18 Å, LaO2 at 2.42 Å, LaO2 at 3.97 Å and La2O at 4.14 Å beneath it as cut", "LaO2, with Y2O2 at 0.27 Å, LaO2 at 0.51 Å and LaO2 at 2.05 Å beneath it as cut"]}, "method": {"name": "r²SCAN on a slab, with HSE06 for the band edges that are marked so", "program": "dft", "known_error": "In our tests on ten faces, ionisation energies were on average 0.4 eV off in HSE06 and 0.8 in r²SCAN, and up to 1.1 and 1.7 too low (MgO), and seven faces' affinities 0.3 and 0.4 eV off on average, and up to 0.9 and 1.2; the surface energy is untested."}, "notes": ["The band edges are the crystal's own, and leave out the face's states in the gap, which either side may hold.", "The cut breaks 9.1 La–O (2.39 to 2.46 Å) and 4.6 Y–O (2.30 to 2.36 Å) bonds per nm², for the two new faces together.", "The slab's two sides differ, so its energy and stress are their means, and any pair of numbers is in the order of the terminations.", "The slab is bare and stoichiometric. A learned potential (PET-OMat) chose its cut and starting positions, from which r²SCAN relaxed it, with its middle held. A reconstruction may have been missed.", "The remaining notes are on the crystal's structure and ground state.", "The gap in r²SCAN is typically 20 to 30% too narrow, by our tests."], "caution": "Some of these results are doubtful; see the notes after them.", "structure": {"cell": {"a": 15.718, "b": 11.13, "c": 11.132, "beta": 134.73}, "sites": [["La", "2a", 0, 0, 0], ["La", "2a", 0, 0.4984, 0], ["La", "2b", 0, 0.937, 0.5], ["La", "4c", 0.2164, 0.4661, 0.4687], ["La", "4c", 0.22, 0.9683, 0.9707], ["La", "4c", 0.2474, 0.7151, 0.7157], ["La", "4c", 0.2494, 0.2198, 0.779], ["Y", "2b", 0, 0.4321, 0.5], ["Y", "4c", 0.0005, 0.2191, 0.7487], ["Y", "4c", 0.0018, 0.7154, 0.7498], ["O", "4c", 0.0895, 0.5838, 0.4798], ["O", "4c", 0.0953, 0.8442, 0.9792], ["O", "4c", 0.0965, 0.0921, 0.7115], ["O", "4c", 0.0962, 0.3439, 0.2123], ["O", "4c", 0.1237, 0.3587, 0.7713], ["O", "4c", 0.1267, 0.0831, 0.2828], ["O", "4c", 0.1263, 0.8492, 0.4712], ["O", "4c", 0.1269, 0.5836, 0.974], ["O", "4c", 0.1284, 0.3151, 0.5094], ["O", "4c", 0.1344, 0.1244, 0.0101], ["O", "4c", 0.1348, 0.6225, 0.2612], ["O", "4c", 0.1353, 0.8141, 0.7584]], "relaxed_in": "r²SCAN", "starting_structure": "a guess, made by putting other elements into another crystal's structure, and relaxing or resizing it with learned potentials", "slab": {"atoms": 120, "thickness_A": 23.7, "surface_cell": {"a": 9.63, "b": 9.63, "gamma": 109.4}}}, "values": {"mean_surface_energy_J_per_m2": 0.98, "ionisation_energy_eV": [4.23, 4.78], "electron_affinity_eV": [0.67, 1.22], "ionisation_energy_hse06_eV": [4.87, 5.44], "electron_affinity_hse06_eV": [0.26, 0.84], "filled_surface_states_above_valence_top_eV": 0.16, "empty_surface_states_below_conduction_bottom_eV": 0.27, "mean_tensile_surface_stress_averaged_over_directions_N_per_m": 0.1, "outer_atoms_move_out_from_slab_middle_A": [{"La": -0.11, "O": -0.27}, {"O": -0.12, "La": -0.12}]}, "ground_state": {"method": "r²SCAN", "program": "dft", "energy_above_hull_meV_per_atom": 26, "magnetic_order": "none"}, "notes_on_the_results": {"notes": ["The lowest of the face's empty states lies only 0.94 eV under the lower of the two vacuum levels. If it's on that side, it may reach well outside the face.", "Another cut of this face gives 0.97 J/m², as the mean of its two sides."]}, "run_times": {"this_property": ["The learned potential PET-OMat, first guess at the structure, which DFT may not use (40 atoms): 11 s on 4 vCPUs (AMD EPYC).", "The learned potential PET-OMat, screening and relaxations of candidate slabs, 4 runs: from 62 s (at most 128 atoms, 1 face) to 6.1 min (at most 128 atoms, 12 faces) on 16 vCPUs, summing to 13 min.", "r²SCAN single point, 23 runs: from 23 s (40 atoms, 36 k-points) to 5.3 min (240 atoms, 4 k-points, cell with vacuum) on 16 vCPUs (AMD EPYC), summing to 39 min.", "r²SCAN relaxation in a fixed cell, 10 runs (4 k-points, cell with vacuum): from 44 s (80 atoms, 5 steps) to 8.1 min (240 atoms, 6 steps) on 16 vCPUs (AMD EPYC), summing to 22 min.", "r²SCAN single point with band energies, 6 runs: from 14 s (40 atoms, 16 k-points, bands at 1 k-point) to 14 min (240 atoms, 4 k-points, bands at 14 k-points, cell with vacuum) on 16 vCPUs (AMD EPYC), summing to 32 min.", "r²SCAN single point with band energies (40 atoms, 2×2×2 k-mesh, bands at 1 k-point): 24 s on 4 vCPUs (AMD EPYC).", "HSE06 single point (40 atoms, 2×2×2 k-mesh): 33 s on 32 vCPUs (AMD EPYC).", "HSE06 single point, 5 runs (cell with vacuum): from 2.6 min to 3.2 min (both of those: 80 atoms, 4 k-points) on 16 vCPUs (AMD EPYC), summing to 14 min.", "Together these used 33 vCPU-hours.", "These runs were for 5 cuts of its faces together."]}}